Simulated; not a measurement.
{"formula": "Ca4Ag3Au2", "space_group": "P-3m1", "property": "Bader charges", "method": {"name": "r²SCAN, with Bader's analysis of the density", "program": "our DFT code", "known_error": "In our tests on over 100 crystals, our DFT code's and VASP's mean charges of an element differed by 0.01 e in the median, and by about 0.3 e at most, in perchlorates, where our DFT code's match a calculation with all the electrons."}, "notes": ["Sites are numbered by element in the order of the structure's list, and are given only where an element's atoms differ by 0.05 e or more.", "A Bader charge is not an oxidation state: in a salt it's usually smaller, and in an alloy it also counts how the atoms share the space.", "Our own script averages the atoms' charges, and gives any maximum of the density on a bond between two like atoms of a non-metal or metalloid to those atoms.", "Electrons between the atoms, as in an electride, count as an atom's unless the density has a maximum there.", "The values leave out spin–orbit coupling."], "structure": {"cell": {"a": 4.946, "c": 10.16}, "sites": [["Ca", "2c", 0, 0, 0.3307], ["Ca", "2d", "1/3", "2/3", 0.1101], ["Ag", "1a", 0, 0, 0], ["Ag", "2d", "1/3", "2/3", 0.5135], ["Au", "2d", "1/3", "2/3", 0.8035]], "relaxed_in": "r²SCAN", "starting_structure": "a calculated one from the Alexandria database"}, "values": {"mean_charges_e": {"Ca": 1.36, "Ag": -0.8, "Au": -1.53}, "charges_of_unlike_sites_e": {"Ag1": -0.96, "Ag2": -0.71}, "mean_basin_volumes_Å3": {"Ca": 14.7, "Ag": 28.7, "Au": 35.2}}, "ground_state": {"method": "r²SCAN", "program": "our DFT code", "energy_above_hull_meV_per_atom": 58, "magnetic_order": "none"}, "run_times": {"this_property": ["Our DFT code, r²SCAN single point with Bader charges (9 atoms, 500 k-points): 26 s on 4 vCPUs (AMD EPYC)."]}}